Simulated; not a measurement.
{"formula": "Fe2TiSi", "space_group": "Fm-3m", "property": "electronic permittivity and Born charges", "method": {"name": "HSE06 perturbation theory, with the ions held, on the structure from r²SCAN", "program": "dft", "known_error": "In our tests of HSE06 on 19 crystals without moments, the electronic permittivity was typically 2% from the measured one, and at worst 35% too low."}, "notes": ["The indices and the reflectance, at normal incidence, hold well below the gap and above the vibrations, and the polarisability is by Clausius and Mossotti's relation.", "The structure's stability wasn't tested in HSE06.", "The remaining notes are on the crystal's structure and ground state.", "In an intermetallic compound, boride, carbide or silicide of a transition metal, the gap in r²SCAN can be too wide as well as too narrow."], "caution": "Some of these results are doubtful; see the notes after them.", "values": {"electronic_permittivity": 18.4, "refractive_index": 4.29, "principal_refractive_indices": [4.288, 4.288, 4.288], "birefringence": 0.0, "reflectance_below_the_gap": 0.387, "electronic_polarisability_Å3_per_formula_unit": 9.15, "electronic_permittivity_tensor": [[18.4, 0, 0], [0, 18.4, 0], [0, 0, 18.4]], "born_charges_e": [{"site": "Fe", "mean": -4.72}, {"site": "Ti", "mean": 5.34}, {"site": "Si", "mean": 4.09}]}, "structure": {"cell": {"a": 5.644}, "sites": [["Fe", "8c", 0.25, 0.25, 0.25], ["Ti", "4a", 0, 0, 0], ["Si", "4b", 0.5, 0.5, 0.5]], "relaxed_in": "r²SCAN", "starting_structure": "a calculated one from the Materials Cloud three-dimensional crystals database, as copied in the data set Massive Atomic Diversity"}, "ground_state": {"method": "r²SCAN", "program": "dft", "energy_above_hull_meV_per_atom": 0, "magnetic_order": "none"}, "notes_on_the_results": {"notes": ["Where the gap without exact exchange is narrow or closed, as it is here, HSE06's electronic permittivity can be far off."]}, "run_times": {"this_property": ["HSE06 single point (4 atoms, 6×6×6 k-mesh): 5 s on 16 vCPUs (AMD EPYC).", "HSE06 DFPT permittivity and Born charges with their ground state (4 atoms, 6×6×6 k-mesh, 6×6×6 k-mesh for the field's response in a reduced basis, 3×3×3 k-mesh for the exact exchange in that response): 56 s on 16 vCPUs (AMD EPYC).", "Together these used 16 vCPU-minutes."]}}